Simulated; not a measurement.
{"formula": "CeRu2B2", "space_group": "Fddd", "property": "relaxed structure and formation energy", "method": {"name": "r²SCAN", "program": "dft", "known_error": "On alloys and other crystals with few anions or none in our tests, it missed measured formation enthalpies by 0.05 eV per atom and volumes by 1.5% on average. Its competing phases and elements may have used one too. Put on one zero, their energies agreed within 0.13 meV per atom in nine of ten, but about one magnetic run in fifty ended in another state."}, "notes": ["A learned potential took the relaxation's first steps, and DFT finished it. No distortion of lower symmetry was looked for, except any that an order of spins or orbitals brings, so the crystal may be unstable against one.", "The hull is built from a list of measured and predicted phases of these elements, in the same method. Most of those were relaxed by a learned potential and then loosely by DFT, which in a few left the potential's cell as it was.", "In our tests the cohesive energies of 22 transition metals missed by 0.4 eV per atom on average, and a compound carries its elements' errors in proportion.", "The states at the Fermi level are averaged over about 0.1 eV.", "The formation energy is relative to fcc Ce, hcp Ru and α-rhombohedral B.", "Our list of phases has no other structure of this formula, so none was compared.", "r²SCAN leaves the 4f electron of trivalent Ce at the Fermi level, which can make an insulator a metal. A partly filled 4f shell has several states in r²SCAN, and a calculation can end in one that is up to 0.1 eV per atom above the lowest.", "r²SCAN can give a metal moments that are too large, or that the real one lacks, and can choose the wrong order.", "The moment on Ce is the spin alone, without the orbital moment, which opposes the spin and is usually larger."], "values": {"formation_energy_eV_per_atom": -0.597, "energy_above_hull_meV_per_atom": 0, "cohesive_energy_eV_per_atom": 6.39, "band_gap_eV": 0.0, "states_at_fermi_level_per_eV_per_atom": 0.83, "unenhanced_sommerfeld_coefficient_mJ_per_K2_per_mol_of_atoms": 1.95, "density_g_per_cm3": 8.23, "volume_Å3_per_atom": 14.68, "magnetic_order": "antiferromagnetic", "kind_of_order_is_decided_in_this_method": true, "net_moment_μB_per_formula_unit": 0.0, "dimensions_of_bonding": 3, "is_polar": false, "nearest_neighbours_Å": {"Ru–B": 2.07, "Ce–B": 2.86}, "neighbours": {"Ce": "6 B (2 at 2.86 and 4 at 3.05 Å), 10 Ru (4 at 3.00, 4 at 3.54 and 2 at 3.63 Å) and 4 Ce at 3.74 Å [4 more B at 3.65 Å]", "Ru": "4 B (2 at 2.07 and 2 at 2.14 Å), 3 Ru (1 at 2.75 and 2 at 2.79 Å) and 5 Ce (2 at 3.00, 2 at 3.54 and 1 at 3.63 Å)", "B": "4 Ru (2 at 2.07 and 2 at 2.14 Å) and 3 Ce (1 at 2.86 and 2 at 3.05 Å)"}, "lowest_mixture_of_other_formulas": [{"formula": "CeRu3B2", "space_group": "P6/mmm", "share_of_atoms": 0.6, "formation_energy_eV_per_atom": -0.54, "structure_is_from": "the Materials Project"}, {"formula": "CeRuB2", "space_group": "Pnma", "share_of_atoms": 0.4, "formation_energy_eV_per_atom": -0.615, "structure_is_from": "the Materials Project"}], "energy_above_that_mixture_meV_per_atom": -27}, "measured": ["Measured at an unlisted temperature, in space group F222: a = 6.486 Å, b = 9.057 Å and c = 10.026 Å (Horvath et al., Journal of Solid State Chemistry, 1987; COD 1510973). The relaxed volume is 0.3% smaller. The relaxed crystal is more symmetric than the measured one: its cell's shape differs by strains of up to 0.6%, and its atoms are displaced by up to 0.04 Å.", "Measured on CeB2Ru2 (F222): volume 14.73 Å³/atom (diffraction)."], "structure": {"origin_choice": 2, "cell": {"a": 6.52, "b": 8.995, "c": 10.015}, "sites": [["Ce", "8a", 0.125, 0.125, 0.125], ["Ru", "16g", 0.125, 0.125, 0.4876], ["B", "16f", 0.125, 0.4432, 0.125]], "relaxed_in": "r²SCAN", "before_relaxation": {"source": "a measured one from the Crystallography Open Database", "space_group": "F222", "cell": {"a": 6.486, "b": 9.057, "c": 10.026}, "sites": [["Ce", "4a", 0, 0, 0], ["Ce", "4c", 0.25, 0.25, 0.25], ["Ru", "8g", 0, 0, 0.3627], ["Ru", "8h", 0.25, 0.25, 0.6144], ["B", "8f", 0, 0.3134, 0], ["B", "8i", 0.25, 0.5719, 0.25]]}}, "notes_on_the_results": {"notes": ["The crystal's relaxation began in space group F222 with 10 atoms in the primitive cell, and ended within 0.03 Å of the higher symmetry of space group Fddd.", "The relaxed crystal is itself among the listed phases, one from the Materials Project, and the Materials Project or the COD lists a sample in its space group."]}, "run_times": {"relaxation_and_ground_state": ["r²SCAN single point, 4 runs (10 atoms): from 55 s (256 k-points, light settings) to 4.1 min (256 k-points, spin-polarised, light settings) on 4 vCPUs (AMD EPYC), summing to 11 min.", "r²SCAN single point, 6 runs (20 atoms, 128 k-points, spin-polarised, light settings): 2.6 to 13 min each on 16 vCPUs, summing to 39 min.", "r²SCAN single point, 2 runs (40 atoms, spin-polarised): 25 min (64 k-points, light settings) and 4.1 h (180 k-points) on 32 vCPUs.", "r²SCAN relaxation, 4 runs (10 atoms): from 71 s (288 k-points, 10 steps) to 5.8 min (720 k-points, spin-polarised, 4 steps) on 16 vCPUs (AMD EPYC), summing to 14 min.", "r²SCAN relaxation, 2 runs (20 atoms, spin-polarised): 26 min (144 k-points, 9 steps) and 31 min (360 k-points, 4 steps) on 32 vCPUs (AMD EPYC).", "r²SCAN single point, with its SCF unconverged, 3 runs (spin-polarised): from 5.0 min (20 atoms, 128 k-points, light settings) to 81 min (40 atoms, 180 k-points) on 16 vCPUs (AMD EPYC), summing to 1.7 h.", "r²SCAN relaxation, with its SCF unconverged, 3 runs (spin-polarised): from 6.2 min (20 atoms, 144 k-points) to 21 min (40 atoms, 72 k-points) on 16 vCPUs (AMD EPYC), summing to 41 min.", "r²SCAN relaxation, unfinished (40 atoms, 72 k-points, spin-polarised): 5.0 h on 32 vCPUs (AMD EPYC).", "r²SCAN single point with band energies, with its SCF unconverged (20 atoms, 360 k-points, bands at 218 k-points, spin-polarised): 16 min on 16 vCPUs (AMD EPYC).", "r²SCAN single point with band energies (20 atoms, 360 k-points, bands at 218 k-points, spin-polarised): 15 min on 16 vCPUs (AMD EPYC).", "Together these used 397 vCPU-hours."]}}